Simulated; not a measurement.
{"formula": "Ca4CrCo2C5", "space_group": "C2/m", "property": "magnetic moments under pressure", "method": {"name": "r²SCAN, from cells of slightly less and more volume with the shape and atoms relaxed, at 0 K", "program": "dft", "known_error": "In our tests of r²SCAN on three strongly magnetic metals, the net moment's fall with pressure was within 12% of the measured one in two of them, but three times too small in YFe₂, and in 29 crystals whose d ln m/d ln V was 1 or more, another meta-GGA found no magnetic order in half, and typically differed by a factor of two in the rest."}, "notes": ["The remaining notes are on the crystal's structure and ground state.", "r²SCAN puts the magnetic metals Cr, Fe and Co too low in energy beside many of their compounds, so one that has been made can seem unstable, most of all where that element is among its competing phases.", "r²SCAN can give a metal moments that are too large, or that the real one lacks, and can choose the wrong order."], "caution": "Some of these results are doubtful; see the notes after them.", "values": {"log_moment_slope_with_log_volume": null, "hydrostatic_bulk_modulus_GPa": null}, "structure": {"cell": {"a": 11.077, "b": 3.885, "c": 9.767, "beta": 112.49}, "sites": [["Ca", "4i", 0.1017, 0, 0.3984], ["Ca", "4i", 0.2482, 0, 0.8322], ["Cr", "2a", 0, 0, 0], ["Co", "4i", 0.4592, 0, 0.1619], ["C", "2b", 0, 0.5, 0], ["C", "4i", 0.3271, 0, 0.3884], ["C", "4i", 0.3979, 0, 0.3087]], "relaxed_in": "r²SCAN", "starting_structure": "a calculated one, made by putting other elements into a structure from the Materials Project or the Crystallography Open Database and relaxing it with the learned potential PET-OMat"}, "ground_state": {"method": "r²SCAN", "program": "dft", "energy_above_hull_meV_per_atom": 108, "magnetic_order": "antiferromagnetic", "kind_of_order_is_decided_in_this_method": false}, "notes_on_the_results": {"notes": ["Under pressure the cell's shape doesn't follow smoothly, so the numbers that follow may be far off, and don't count as results. With 2% less and more volume (steps of 0.02 in ln V), and the shape and atoms relaxed, in the same magnetic order, the pressure changes by +1.53 and −1.34 GPa, which is a bulk modulus of 71.8 GPa. Each 1% of volume changes a by 0.25%, b by 0.31% and c by 0.34%, and the angles too. The integral of the spin density's size, which is 0.42 μB per atom, changes by −2.52% when squeezed and by +4.69% when stretched. Those make no single slope, as where the spin state changes. The squeezed side alone gives a d ln m/d ln V of 1.26 and the stretched side 2.35, and neither counts as a result.", "Its elastic constants didn't settle whether the structure is mechanically stable, and these results are for it with its symmetry kept.", "The remaining notes are on the crystal's structure and ground state.", "The magnetic order is undecided, since the lowest states are too close to rank with confidence."]}, "run_times": {"this_property": ["r²SCAN relaxation in a fixed cell, 9 runs (24 atoms, 300 k-points, spin-polarised): from 66 s (3 steps) to 3.1 min (6 steps) on 16 vCPUs (AMD EPYC), summing to 17 min."]}}